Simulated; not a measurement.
{"formula": "SrEu2PdO5", "space_group": "P4/mbm", "property": "refractive index and optical absorption", "method": {"name": "r²SCAN by independent particles, moved to HSE06's gap, without excitons, local fields, phonons or spin–orbit coupling", "program": "dft", "known_error": "Our tests don't cover a spectrum that fails its checks."}, "notes": ["The remaining notes are on the crystal's structure and ground state.", "r²SCAN puts Eu's filled 4f levels too high, which narrows the gap of a compound of divalent Eu or closes it, and its volume can be 5% too small. It also binds trivalent Eu too weakly, by about 0.6 eV for each Eu atom beyond its usual error, in our test against measurement.", "Beside the open 4f shell of trivalent Ce, Eu or Yb, the gap in r²SCAN usually opens at the 4f levels, and was 4 to 8 times too narrow in our tests on five oxides.", "r²SCAN can choose the wrong magnetic order, or give one to a crystal that really has none."], "caution": "Some of these results are doubtful; see the notes after them.", "values": {"refractive_index_at_589_nm": null, "onset_of_direct_absorption_at_1_per_μm_eV": null}, "structure": {"cell": {"a": 6.578, "c": 5.847}, "sites": [["Sr", "2a", 0, 0, 0], ["Eu", "4h", 0.1739, 0.6739, 0.5], ["Pd", "2d", 0, 0.5, 0], ["O", "2b", 0, 0, 0.5], ["O", "8k", 0.3539, 0.8539, 0.2454]], "relaxed_in": "r²SCAN", "starting_structure": "a guess, made by putting other elements into a known structure and scaling its cell"}, "ground_state": {"method": "r²SCAN", "program": "dft", "energy_above_hull_meV_per_atom": 50, "magnetic_order": "ferromagnetic", "kind_of_order_is_decided_in_this_method": false}, "notes_on_the_results": {"notes": ["The unshifted direct gap is under 0.15 eV. The dipoles grow as one over that gap, and a shift doesn't shrink them, so the absorption near the edge can be far too high. So none of the figures in these notes is given as a value.", "Optical spectrum by independent particles, in the DFT code with r²SCAN, without excitons, local fields, phonons or spin–orbit coupling. Every transition is moved up by 2.29 eV, which makes the least direct gap 2.34 eV, as in HSE06. That is also its band gap, to within 0.02 eV.", "The transition across r²SCAN's least direct gap, at Z, is forbidden or nearly so: its Kane energy 2|p|²/m is under 0.01 eV. No transition at that point up to 3.0 eV higher has a mean Kane energy of 1 eV. But absorption is strong just above that gap, from transitions at other k-points, so this one doesn't describe the edge, which is given no Kane energy.", "Averaged over polarisations, absorption reaches 1 per μm (10⁴ cm⁻¹) at 2.34 eV, which is 0.01 eV above the band gap of 2.33 eV, and 10 per μm at 2.41 eV. At 589 nm (2.10 eV) there is none.", "Some polarisation reaches 1 per μm at 2.34 eV, and at 2.43 eV all of them do, a spread of 0.09 eV. By axis, it is first reached at 2.36 eV across c and 2.34 eV along c.", "Up to 9 eV, the mean ε₂, smoothed by 0.1 eV, has peaks of 15 at 2.6 eV, 1.9 at 5.7 eV and 6.5 at 8.5 eV.", "With the ions held, the mean permittivity is 6.43 in the static limit, for a long-wave index of 2.54 and a birefringence of 0.231. At 589 nm the mean refractive index is 3.17 (3.13 across c and 3.24 along c), with a birefringence of 0.681. The mean index rises by 1.5525 from 656 to 486 nm, for an Abbe number of 1.4, which doesn't count, since the crystal absorbs at or near those wavelengths.", "Sunlight (AM1.5G) offers 8.5 mA/cm² above the band gap of 2.33 eV, of which a film 500 nm thick on a mirror, with no reflection at its front, absorbs 8.2. With only the radiative loss of a perfect absorber with that gap, the film's efficiency would be 15.4%.", "The shift exceeds the gap that it corrects, so the strength of the absorption near the edge is uncertain. In a magnet one shift for all transitions is crude, and those within an ion's own shell, which colour many such crystals, are missing. Its magnetic order, with its orbitals, has less symmetry than the given structure, and so adds to any difference between polarisations. Domains, or warmth, would average that part out. r²SCAN misplaces the f levels of Eu, so the transitions from or to them are unreliable.", "The order of its spins splits polarisations that the given structure makes alike, so the spread of the onsets is unsure, and the birefringence may owe something to that order.", "The remaining notes are on the crystal's structure and ground state.", "Its Eu has a moment of about 6 μB, which marks it as trivalent, or nearly so. The real trivalent ion has no moment in its ground state, since its orbital moment, which is left out here, cancels its spin. r²SCAN also puts its one empty majority-spin 4f level at or just above the Fermi level, which closes any real gap or makes it far too narrow.", "The magnetic order is undecided, since an order that lay near or below parallel spins in rougher runs has no final run on this structure.", "A distortion to a lower symmetry shifts atoms by up to 0.02 Å, which is averaged out in the structure that is given."]}, "run_times": {"this_property": ["HSE06 single point with band energies (18 atoms, 36 k-points, bands at 9 k-points, spin-polarised): 85 s on 16 vCPUs (Intel Xeon).", "r²SCAN single point with independent-particle optics (18 atoms, 360 k-points, 180-point k-mesh for the optics, 227 bands, k·p interpolation between the k-points, spin-polarised): 3.2 min on 16 vCPUs (Intel Xeon).", "r²SCAN single point with independent-particle optics (18 atoms, 360 k-points, 1 k-point for the optics, 90 empty bands, spin-polarised): 4.6 min on 32 vCPUs (Intel Xeon).", "Together these used 3.7 vCPU-hours."]}}